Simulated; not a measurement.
{"formula": "Pd5PtGa2", "space_group": "Pbam", "property": "optical response and colour of a metal", "method": {"name": "r²SCAN", "program": "dft", "known_error": "In our tests on 21 metals, its reflectance near 633 nm missed the measured one by 4 percentage points in the median, but by 19 to 28 in copper, TiN and AuAl₂, and in an earlier test by 38 in VN."}, "notes": ["The spectrum is that of independent particles, without local fields or spin–orbit coupling. The free electrons' damping isn't calculated, but taken as 0.1 eV. The transitions between bands are smeared by 0.1 eV, and their lifetimes, which would smooth peaks and dips, are left out.", "A reflectance is a flat surface's at normal incidence, and the colour is that of its mirror reflection in daylight. They and ε are means over polarisations. The film is free-standing and has that mean ε, and the sunlight is AM1.5G. The sphere is far smaller than the wavelength, and a value for a range is a mean over photon energy.", "The lowest plasmon is taken as the first energy at which ε₁ rises through zero with an ε₂ under 2, or under 5 if that zero is sharp."], "values": {"unscreened_plasma_energy_of_free_electrons_eV": 4.4, "least_unscreened_plasma_energy_over_polarisations_eV": 4.22, "polarisation_of_plasmon_and_onset": "none, as they are those of the mean ε", "lowest_plasmon_eV": null, "interband_onset_eV": null, "reflectance_percent": {"450 nm": 62, "550 nm": 65, "633 nm": 62, "650 nm": 62}, "permittivity_at_633_nm": {"ε1": -0.07, "ε2": 35}, "interband_ε2": {"0.5 eV": 32, "0.75 eV": 29, "1 eV": 26, "1.25 eV": 25, "1.5 eV": 26, "2 eV": 34, "3 eV": 14, "5 eV": 6.5}, "plasmonic_quality_−ε1/ε2_at_633_nm": 0.0, "colour_CIELAB": {"L*": 84, "a*": -2, "b*": 2, "C*": 3}, "sunlight_absorbed_by_an_opaque_piece_percent": 38, "daylight_through_a_10_nm_film_percent": 14, "width_of_hyperbolic_range_eV": 0.0, "absorption_of_a_small_sphere_in_water_um2_per_um3": {"400 to 700 nm": 12, "700 to 1350 nm": 4.5}, "mean_interband_ε2_from_800_to_2500_nm": 27}, "structure": {"cell": {"a": 5.504, "b": 11.012, "c": 3.881}, "sites": [["Pd", "2a", 0, 0, 0], ["Pd", "4g", 0.0015, 0.2497, 0], ["Pd", "4h", 0.2485, 0.8736, 0.5], ["Pt", "2c", 0, 0.5, 0], ["Ga", "4h", 0.2488, 0.6237, 0.5]], "relaxed_in": "r²SCAN", "starting_structure": "a calculated one from the Alexandria database"}, "ground_state": {"method": "r²SCAN", "program": "dft", "energy_above_hull_meV_per_atom": 55, "magnetic_order": "none"}, "notes_on_the_results": {"notes": ["The free electrons' plasma energy is 4.40 eV (4.6 along a, 4.4 along b and 4.2 along c). The mean ε₁ first rises through zero at 1.11 eV, but with an ε₂ of 26 that is too damped to count as a plasmon. The mean ε has no plasmon up to 24 eV.", "Up to 8 eV, the mean ε₂ of the transitions between bands has a local peak of 36 at 1.8 eV. It is already over 1 at 0.3 eV, the lowest energy that is looked at, so no onset is given.", "At 633 nm, by axis, ε is 0.77 + 33i along a, −0.35 + 35i along b and −0.64 + 36i along c.", "The absorption of a small sphere of it in water has no strong, clear peak between 0.5 and 5 eV, but rises to 80 μm² per μm³ by 5 eV. The sphere's plasmon needs ε₁ near −3.5 and a small ε₂."]}, "run_times": {"this_property": ["r²SCAN single point with independent-particle optics (16 atoms, 252 k-points, 126-point k-mesh for the optics, 268 bands, k·p interpolation between the k-points): 7.4 min on 4 vCPUs (Intel Xeon)."]}}